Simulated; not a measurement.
{"formula": "WS2", "space_group": "P6_3/mmc", "property": "point defect", "of": {"defect": "interstitial Zn"}, "method": {"name": "HSE06 supercell at one k-point, with the atoms relaxed from where r²SCAN+rVV10 left them after a search in PBEsol, and corrected for its size, with r²SCAN+rVV10's changes of energy in a larger supercell of 114 atoms", "program": "VASP 6.6.1, with our DFT code for the band gap and the permittivities, and pydefect 0.10.1 for the correction", "known_error": "This sort of defect wasn't checked systematically, but donors' levels deeper than 0.1 eV were 0.3 eV from measured ones on average, and anion vacancies' 0.5 eV; those tests had no larger supercell and no relaxation in the hybrid. This method failed a later check on impurities of many sorts, though it would have passed without the cases in Ge. It missed 11 of 52 measured levels, and we allowed at most a fifth. With each missed one put at a band edge, it was off by 17% of the gap on average, and a guess of mid-gap by 24%. That leaves out 54 more, which it hadn't settled or hadn't been run for. Of the 33 in hosts other than Ge it missed 2, and was off by 9%, against that guess's 24%."}, "notes": ["Charges from +2 to 0 were calculated, in a supercell of 54 atoms whose images lie 9.5 Å apart. There, at one mean-value k-point, away from Γ, VASP relaxed eight defect structures with PBEsol, and then, with r²SCAN+rVV10, the best at each charge that the defect held. A relaxation stops, often at its first step in the second functional, once it is predicted to gain under 4 meV more in the first or 8 meV in the second, and that gain is counted. One that runs out of steps may have up to 50 meV left. The size correction (after Kumagai and Oba) uses a static permittivity of 5.4 to 13.3 by axis.", "Each charge's spin was chosen at a k-point that splits degenerate levels, and in PBEsol unless another came close there, so a higher one may be the true one. Only its likeliest places were calculated, so a lower one may have been missed. Only the nearest neighbours are listed, so longer bonds may be left out.", "The remaining notes are on the crystal's structure and ground state.", "The gap in r²SCAN+rVV10 is typically 20 to 30% too narrow, by our tests."], "caution": "Some of these results are doubtful; see the notes after them.", "values": {"host_band_gap_eV": 1.59, "stable_charges": [2, 1, 0], "further_charges_may_be_stable": true, "transition_levels": [{"charges": "+2/+1", "above_valence_band_eV": 0.59, "below_conduction_band_eV": 1.0}, {"charges": "+1/0", "above_valence_band_eV": 0.97, "below_conduction_band_eV": 0.61}], "capture_of_a_carrier": {"charge_before": 0, "captures": "hole", "zero_phonon_line_eV": 0.97, "relaxation_energy_eV": 0.02, "mean_phonon_energy_meV": null, "huang_rhys_factor": null, "classical_barrier_to_nonradiative_capture_eV": null, "emission_peak_if_radiative_eV": 0.95, "emission_width_at_300_K_eV": 0.08}}, "structure": {"cell": {"a": 3.17, "c": 12.492}, "sites": [["W", "2c", "1/3", "2/3", 0.25], ["S", "4f", "1/3", "2/3", 0.6249]], "relaxed_in": "r²SCAN+rVV10", "starting_structure": "a measured one from the Crystallography Open Database"}, "ground_state": {"method": "r²SCAN+rVV10", "program": "our DFT code", "energy_above_hull_meV_per_atom": 0, "magnetic_order": "none"}, "notes_on_the_results": {"notes": ["VASP then relaxed the perfect cell and three of the defect's structures in HSE06, on the same lattice but without dispersion forces. The perfect cell's atoms moved by up to 0.02 Å, which gained 0.13 eV, and the defect's structures were given the same moves beforehand. The valence-band top is the perfect cell's highest level, moved by r²SCAN's step from its k-point to the true top. The gap of 1.59 eV is HSE06's by our DFT code on r²SCAN's structure, plus the 0.01 eV by which relaxing widened it at the cell's k-point. These values leave out spin–orbit coupling, which narrows the ground state's gap by 0.05 eV.", "With r²SCAN+rVV10, VASP also relaxed the states that are stable or nearly so in a larger supercell, of 114 atoms whose images lie 13.8 Å apart, and corrected them likewise. That changed their energies by +0.29 eV at +2, +0.03 eV at +1 and −0.07 eV at 0. HSE06 wasn't run in that cell, and its energies at those charges are given the same changes. A still larger cell might move a level by up to as much again, either way.", "As the Fermi level rises through the gap, the defect's charge goes from +2 to +1, then 0. (+2/+1) lies 0.59 eV above the valence-band top and 1.00 eV below the conduction-band bottom. (+1/0) lies 0.97 eV above the valence-band top and 0.61 eV below the conduction-band bottom. No negative state was found to be stable in the gap.", "Counting from the valence-band top, the study from r²SCAN+rVV10's energies, in HSE06's gap of 1.58 eV on r²SCAN's structure, has (+2/+1) at 0.50 eV; (+1/0) at 0.86 eV.", "At a charge of +2, it has 6 S at 2.46 Å. At a charge of +1, with one unpaired electron and 63% of the atoms' spin on one Zn and four W, it has 6 S at 2.48 Å. At a charge of 0, it has 6 S at 2.49 Å.", "The defect's own relaxation in HSE06 gained 0.00 eV at +2, 0.00 eV at +1 and 0.00 eV at 0.", "At a charge of 0 the defect can capture a hole from the valence-band top, which frees 0.97 eV. The atoms then move, by 1.0 amu^½ Å in mass-weighted distance, and give 0.02 eV to phonons, so the emission peaks at 0.95 eV. They relax too little within the cell for the phonons' energy to be told from noise, but by a classical estimate the band is 0.08 eV wide at half its height at 300 K. As it came, that energy is 25 meV, for a Huang–Rhys factor of 1.0, which is only for information. The two states' parabolas cross 9.4 eV up, which is the classical barrier to capture without light. Any error in HSE06's gap passes into these energies. With so little relaxation the barrier can't be told from noise either. In our one test, HSE06 put the emission of C in GaN 0.6 eV too low.", "No run was made at a negative charge, since the search stops where PBEsol shows no level of the defect's own for more electrons, so such a state isn't ruled out.", "The functionals r²SCAN+rVV10, HSE06 and DD-RSH-CAM agree that this defect can turn positive (a donor level), and that it is stable at a charge of +2, +1 and 0. A level counts here however deep it is, and needn't dope the crystal. Further charges may be stable in each. Of the levels that can be compared, (+1/0) differs most: r²SCAN+rVV10, HSE06 and DD-RSH-CAM put it 54%, 61% and 62% of the way up their gaps, and differ by 8% of the gap. These results aren't independent: each hybrid starts from r²SCAN+rVV10's structures and spins and tries no other charge, and r²SCAN+rVV10 takes HSE06's band edges.", "Across a series of dopants between the atoms in this crystal, r²SCAN+rVV10, HSE06 and DD-RSH-CAM only partly agree on the trend of the levels that all three give as values. Among 6 dopants, 10 pairs of those levels have the same charges and lie at least 5% of the gap apart in some functional, and all three put 7 of these pairs in the same order. That leaves out any level that one of them doesn't settle, on which they may agree less. On whether a dopant can turn positive, negative, both or neither anywhere in the gap, they agree for 10 of the 11 whose stable charges all three give."]}, "run_times": {"this_property": ["Our DFT code, r²SCAN single point, 2 runs (6 atoms): 5 s (98 k-points) and 5 s (432 k-points) on 4 vCPUs (AMD EPYC).", "Our DFT code, r²SCAN single point with band energies, 4 runs (6 atoms): from 4 s (98 k-points, bands at 7 k-points) to 5 s (98 k-points, bands at 21 k-points) on 4 vCPUs (AMD EPYC), summing to 18 s.", "Our DFT code, HSE06 single point with band energies (6 atoms, 243 k-points, bands at 4 k-points): 33 s on 16 vCPUs (AMD EPYC).", "Our DFT code, r²SCAN DFPT Γ-point phonons, permittivity and Born charges with their ground state (6 atoms, 243 k-points, further k-points of its own for the field's response): 18 s on 16 vCPUs (AMD EPYC).", "pydefect, finite-size charge corrections, 13 runs: 2 to 3 s each on 4 vCPUs (AMD EPYC), summing to 30 s.", "Its runs, timed or not, include those on the perfect crystal, and the semilocal search for the defect's structures."]}}